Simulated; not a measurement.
{"formula": "FeZr6Br14", "space_group": "Cmce", "property": "relaxed structure and formation energy", "method": {"name": "r²SCAN+rVV10", "program": "dft"}, "notes": ["A learned potential took the relaxation's first steps, and DFT finished it. No distortion of lower symmetry was looked for, except any that an order of spins or orbitals brings, so the crystal may be unstable against one.", "The hull is built from a list of measured and predicted phases of these elements, in the same method. Most of those were relaxed by a learned potential and then loosely by DFT, which in a few left the potential's cell as it was.", "In our tests the cohesive energies of 22 transition metals missed by 0.4 eV per atom on average, and a compound carries its elements' errors in proportion.", "A label such as Zr1 counts that element's sites, in the structure's order.", "Our list of phases has no other structure of this formula, so none was compared.", "The gap of a halide in r²SCAN+rVV10 is typically 25 to 35% too narrow, by our tests."], "values": {"formation_energy_eV_per_atom": -1.525, "energy_above_hull_meV_per_atom": 0, "cohesive_energy_eV_per_atom": 4.46, "band_gap_eV": 1.57, "gap_is_direct": false, "least_direct_gap_eV": 1.65, "density_g_per_cm3": 4.64, "volume_Å3_per_atom": 29.33, "magnetic_order": "none", "dimensions_of_bonding": 3, "is_polar": false, "nearest_neighbours_Å": {"Fe–Zr": 2.41, "Zr–Br": 2.68}, "neighbours": {"Fe": "6 Zr (2 at 2.41 and 4 at 2.46 Å) [octahedron]", "Zr1": "1 Fe at 2.41 Å, 5 Br (2 at 2.68, 2 at 2.69 and 1 at 3.04 Å) and 4 Zr (2 at 3.44 and 2 at 3.45 Å)", "Zr2": "1 Fe at 2.46 Å, 5 Br at 2.68 to 2.82 Å and 4 Zr (2 at 3.44, 1 at 3.45 and 1 at 3.52 Å)", "Br1, Br4 and Br5": "2 Zr at 2.68 to 2.70 Å (80° apart)", "Br2": "2 Zr at 2.82 Å (132° apart)", "Br3": "3 Zr (2 at 2.77 and 1 at 3.04 Å)"}, "lowest_mixture_of_other_formulas": [{"formula": "ZrBr2", "space_group": "R3m", "share_of_atoms": 0.571, "formation_energy_eV_per_atom": -1.515, "structure_is_from": "our own calculations"}, {"formula": "ZrBr3", "space_group": "Pmmn", "share_of_atoms": 0.381, "formation_energy_eV_per_atom": -1.587}, {"formula": "Fe", "share_of_atoms": 0.048}], "energy_above_that_mixture_meV_per_atom": -55}, "structure": {"cell": {"a": 14.995, "b": 13.415, "c": 12.249}, "sites": [["Fe", "4a", 0, 0, 0], ["Zr", "8f", 0, 0.1497, 0.1089], ["Zr", "16g", 0.1175, 0.0707, 0.883], ["Br", "8d", 0.2543, 0, 0], ["Br", "8e", 0.25, 0.3434, 0.25], ["Br", "8f", 0, 0.1556, 0.7353], ["Br", "16g", 0.125, 0.0889, 0.2507], ["Br", "16g", 0.1249, 0.2456, 0.9916]], "relaxed_in": "r²SCAN+rVV10", "before_relaxation": {"source": "a calculated one from the Materials Cloud three-dimensional crystals database, as copied in the data set Massive Atomic Diversity", "space_group": "Cmce", "cell": {"a": 14.991, "b": 13.44, "c": 12.189}, "sites": [["Fe", "4a", 0, 0, 0], ["Zr", "8f", 0, 0.149, 0.1088], ["Zr", "16g", 0.117, 0.0702, 0.8825], ["Br", "8d", 0.2523, 0, 0], ["Br", "8e", 0.25, 0.3471, 0.25], ["Br", "8f", 0, 0.1566, 0.7371], ["Br", "16g", 0.1242, 0.0885, 0.2502], ["Br", "16g", 0.1245, 0.2432, 0.9915]]}}, "notes_on_the_results": {"notes": ["Through its 5 Br, each Zr shares corners with 6 Zr (Zr–Br–Zr 79 to 133°). That count leaves out Fe.", "The formation energy is relative to ferromagnetic bcc Fe, ω-Zr (lower in r²SCAN+rVV10 than its usual form) and solid Br₂.", "The relaxed crystal is itself among the listed phases, one built by analogy with a form of FeZr₆I₁₄.", "No lower state came from starting with parallel or opposed spins.", "The band gap is indirect, from Γ to the zone-boundary point k = (1, 0, 0). The least direct gap lies at the zone-boundary point k = (1, 0, 0). Here k is in the reciprocal axes of the conventional cell."], "on_the_method": {"known_error": "On compounds with a large volume per atom in our tests, it missed measured formation enthalpies by 0.06 eV per atom and volumes by 1.7% on average. Its competing phases and elements may have used any of our builds. Put on one zero, their energies agreed within 0.13 meV per atom in nine of ten, but about one magnetic run in fifty ended in another state."}}, "run_times": {"relaxation_and_ground_state": ["The learned potential PET-OMat, first guess at the structure, which DFT may not use (42 atoms): 13 s on 4 vCPUs (AMD EPYC).", "r²SCAN+rVV10 single point, 6 runs: from 18 s (42 atoms, 32 k-points) to 99 s (84 atoms, 16 k-points, spin-polarised, light settings) on 16 vCPUs (AMD EPYC), summing to 5.1 min.", "r²SCAN+rVV10 single point (42 atoms, 8 k-points, light settings): 25 s on 4 vCPUs (AMD EPYC).", "r²SCAN+rVV10 relaxation (42 atoms, 8 k-points, 7 steps): 30 s on 16 vCPUs (AMD EPYC).", "r²SCAN+rVV10 single point with band energies, 3 runs (42 atoms, 8 k-points): from 22 s (bands at 19 k-points) to 26 s (bands at 20 k-points) on 16 vCPUs (AMD EPYC), summing to 72 s.", "Together these used 1.9 vCPU-hours."]}}